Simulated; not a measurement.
{"formula": "ScHfBi", "space_group": "I4/mmm", "property": "orbital make-up of the electronic states", "method": {"name": "r²SCAN, with Löwdin's projections of the states", "program": "our DFT code", "known_error": "In our tests on 61 crystals, our DFT code and VASP agreed within 0.05 eV on a centre and 1 point on a share nine times in ten, but another choice of orbitals often changes a share by 10 to 60% of itself, and typically moves a centre by 0.1 eV, or by 0.3 for an early metal's d and 0.7 for a metal's p."}, "notes": ["Our DFT code projects the states on free atoms' orbitals, made orthogonal by Löwdin's method, and our own script averages over energy, so counts and shares are approximate.", "A shell's centre is the mean energy of the middle 80% of its filled states, over all its element's atoms, and its marks are the means around their 10% and 90% points. Its count includes its share of the bonds, so a formally empty shell has one too.", "Energies are from the Fermi level, and states are counted down to −17 eV. A shell may have gaps between its marks, so its centre is a mean and needn't be a level. Weight in a distant band can pull a mark far out, and the centre too.", "Densities of states are of both spins, and are converged to about 5%, except beside narrow peaks and in dips. Those at the Fermi level are averaged over about 0.1 eV, so beside a steep edge they take in its tail.", "The rest of the states lies in shells that aren't named, such as most elements' outer s, or in no orbital, as between the atoms. Most metals' empty p shells aren't projected on, so their neighbours' counts and shares take in part of that weight.", "The d shell of Sc is wide enough to take in part of the neighbours' states, so its weight in the filled states and at the Fermi level can be too high.", "These states are calculated without spin–orbit coupling, which would split Bi 6p and Hf 5d."], "values": {"filled_shells": {"Sc 3d": {"electrons_per_atom": 1.9, "centre_eV": -1.63, "lower_mark_eV": -5.4, "upper_mark_eV": -0.1}, "Hf 5d": {"electrons_per_atom": 3.2, "centre_eV": -1.59, "lower_mark_eV": -4.9, "upper_mark_eV": -0.3}, "Bi 6s": {"electrons_per_atom": 1.6, "centre_eV": -11.79, "lower_mark_eV": -12.3, "upper_mark_eV": -10.2}, "Bi 6p": {"electrons_per_atom": 3.8, "centre_eV": -3.47, "lower_mark_eV": -5.1, "upper_mark_eV": -1.9}}, "states_at_the_fermi_level_per_eV_per_atom": 0.95, "mean_states_per_eV_per_atom_in_ranges_from_the_fermi_level": {"−1.5 to 0 eV": 0.71, "−0.3 to 0 eV": 0.97, "0 to 0.3 eV": 0.83, "0 to 1.5 eV": 0.71}, "shares_at_the_fermi_level_percent": {"Sc 3d": 50, "Hf 5d": 40, "Bi 6p": 3, "the rest": 8}, "states_at_the_fermi_level_per_eV_per_atom_of_its_element": {"Sc 3d": 1.41, "Hf 5d": 1.14, "Bi 6s": 0.007, "Bi 6p": 0.08}}, "structure": {"cell": {"a": 4.219, "c": 16.093}, "sites": [["Sc", "4e", 0, 0, 0.1703], ["Hf", "4c", 0, 0.5, 0], ["Bi", "4e", 0, 0, 0.3576]], "relaxed_in": "r²SCAN", "starting_structure": "a calculated one from the Alexandria database"}, "ground_state": {"method": "r²SCAN", "program": "our DFT code", "energy_above_hull_meV_per_atom": 107, "magnetic_order": "none"}, "notes_on_the_results": {"notes": ["Within 1.5 eV of the Fermi level the density of states, per eV and atom and averaged over about 0.1 eV, is highest (1.15) at −0.45 eV. It stays above half of that from −0.88 to +0.53 eV. Within 1.5 eV of the Fermi level it is lowest (0.32) at −1.20 eV."]}, "run_times": {"this_property": ["Our DFT code, r²SCAN single point with density of states (6 atoms, 9×9×9 k-mesh, 16×16×16 k-mesh for the density of states): 31 s on 16 vCPUs (Intel Xeon)."]}}